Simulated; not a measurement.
{"formula": "Mn2Co4GaAl", "space_group": "P4/mmm", "property": "magnetocrystalline anisotropy and orbital moments", "method": {"name": "r²SCAN with spin–orbit coupling, in the projected form, by second variation, summed by tetrahedra", "program": "dft", "known_error": "On 20 ferromagnetic metals in our tests, given their measured structures and orders, it had the measured easy direction for 16 and the anisotropy constant within a factor of two for 10, but another order can reverse its sign. r²SCAN has no unique form for spins that can tilt. On 60 random magnets with small cells, in the DFT code but with smearing, older PAW data and coarser k-meshes, the spin–orbit part in its multicollinear form, which we trust less, differed from the projected form's by a median of 21%, and had the other sign for 6. In the projected form, second variation came within 10% of self-consistent runs for 56 of the 58 of those that had both."}, "notes": ["The anisotropy is for 0 K, and includes the dipolar energy. We haven't tested the orbital moments against measurements.", "An element's sites are numbered as they come in the structure.", "The remaining notes are on the crystal's structure and ground state.", "r²SCAN puts the magnetic metals Cr, Fe and Co too low in energy beside many of their compounds, so one that has been made can seem unstable, most of all where that element is among its competing phases.", "r²SCAN can give a metal moments that are too large, or that the real one lacks, and can choose the wrong order."], "caution": "Some of these results are doubtful; see the notes after them.", "structure": {"cell": {"a": 4.008, "c": 5.673}, "sites": [["Mn", "1a", 0, 0, 0], ["Mn", "1d", 0.5, 0.5, 0.5], ["Co", "4i", 0, 0.5, 0.2487], ["Ga", "1b", 0, 0, 0.5], ["Al", "1c", 0.5, 0.5, 0]], "relaxed_in": "r²SCAN", "starting_structure": "a calculated one from the Open Quantum Materials Database"}, "values": {"anisotropy_constant_MJ_per_m3": 0.02, "anisotropy_energy_meV_per_magnetic_atom": 0.0019, "easy_axis": "c", "direction_is_clear_of_the_k_point_error": false, "spin_magnetisation_T": 1.09, "orbital_moments_μB": {"spins along c": {"Mn1": 0.018, "Mn2": 0.017, "Co": 0.013, "Ga": 0.002}, "spins along a": {"Mn1": 0.018, "Mn2": 0.017, "Co": 0.013, "Ga": 0.002}}}, "ground_state": {"method": "r²SCAN", "program": "dft", "energy_above_hull_meV_per_atom": 7, "magnetic_order": "ferromagnetic"}, "notes_on_the_results": {"notes": ["Spin–orbit coupling is added to the collinear state by second variation. In r²SCAN the spin moments within atomic spheres are Mn1 2.85, Mn2 2.95, Co 0.88, Ga −0.08, Al −0.10 μB. The magnetic atoms are taken to be those of Mn1, Mn2 and Co.", "The easy axis comes out as c. Spins at right angles to it, along a, cost 0.0019 meV per magnetic atom more, so K = 0.0202 MJ/m³, to within about 0.0221 from the k-points and how they are summed. K is too near its error, so which direction is easier isn't settled.", "In meV per magnetic atom, the energy along a less that along c is made of +0.0026 from spin–orbit coupling in second variation with smearing, −0.0007 from removing the smearing and +0.0000 from the dipolar fields between the atoms (without a sample's shape). Half the change in each element's spin–orbit energy is Mn −0.0008, Co +0.0033, Ga +0.0000, Al +0.0000. That splits what two elements cause together equally between them, and would add up to the first part if second order were exact.", "Orbital moments are means over a site's atoms, projected on orthogonalised (Löwdin) atomic orbitals, in second variation, and positive where parallel to the atom's spin.", "The anisotropy field 2|K|/M would be 0.046 T and the hardness 0.15, but no field, magnetic hardness or energy product is given as a value, since K's sign isn't settled.", "The dipolar part is summed over the spin density of the run without spin–orbit coupling. It leaves out each atom's field on itself, taking an atom to be all the points that lie nearest to it.", "In its projected form, r²SCAN sees the spin density only along the direction that is being tested, so a tilt of the spins away from that direction has no exchange field.", "The finest k-mesh has 4,536 points. The directions' energies are summed on it by tetrahedra, which have no smearing but converge more slowly with the k-mesh. The density, the spin and orbital moments and the elements' shares have a Gaussian smearing of 0.1 eV. The PAW data and the cutoff, of 561 eV, are the defaults of the DFT code."]}, "run_times": {"this_property": ["r²SCAN single point (8 atoms, 567 k-points, spin-polarised): 19 s on 4 vCPUs (Intel Xeon).", "NumPy and SciPy, dipolar sum over the spin density: 4 s on 4 vCPUs (Intel Xeon).", "r²SCAN single point with force-theorem magnetic anisotropy, continued from the converged state (8 atoms, 567 k-points, 4,536-point k-mesh for the non-self-consistent bands, spin-polarised): 3.7 min on 4 vCPUs (Intel Xeon).", "Together these used 16 vCPU-minutes."]}}